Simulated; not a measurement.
{"material": "Al0.67Sc0.33N with compensating vacancies on 4.17% of the cation sites and compensating vacancies on 4.17% of the N sites, stress-free", "series": ["Wurtzites with 2 anion vacancies and 2 cation vacancies, in a cell of 48 formula units, stress-free: the host changes", "Al0.67Sc0.33N with n anion vacancies and n cation vacancies, in a cell of 48 formula units, stress-free: the number n changes"], "method": "Plane-wave PAW DFT in our DFT code, with static nuclei, in a neutral periodic cell of 48 formula units, Al30Sc16N46. Structures were searched with the learned potential PET-MAD, which also proposed the steps, and relaxed on r²SCAN+rVV10's forces at the k-point (¼, ¼, ¼). Values in r²SCAN, PBEsol and LDA are each relaxed again in that functional, on its own lattice, and HSE06's are single points on the r²SCAN+rVV10 structures. Energies, gaps and charges are taken on four k-points that include Γ, after a search for lower electronic states, which also tries spin in the main method, and in the others if the gap is narrow. A gap is between the last filled and the first empty level there, a defect's included. The smooth cutoff is centred at 570 eV, or 510 eV in HSE06. The cell's size and c/a are free, and it keeps its hexagonal or cubic shape. The cations are in one fixed quasi-random arrangement. Coordinations are Hoppe's effective ones, with their weighted bond lengths. PET-MAD tried each compensating vacancy or guest anion on each site in turn, separately in each stress-free phase. The layered structure is the wurtzite's own cell, relaxed with each column's mean buckling held at zero, so it needn't be a minimum. Rock salt and zinc blende have a quasi-random arrangement of their own. Two cells' levels are lined up by the mean electrostatic potential at their N atoms. There is no vibrational, surface or interface energy.", "known_errors": ["The checks against measurements give mean differences, for r²SCAN+rVV10 unless another method is named. Our marks were set beforehand. A value's is in brackets, and changes between compositions or stresses have to be within 50% of their size, with 80% going the right way.", "The lattice constant a, against AlScN and GaScN films: 0.8% off on 13 values (mark 1%); the changes are 31% off; 9 of 9 go the right way. This met our marks.", "The ratio c/a, against AlScN, AlBN, GaScN and ZnMgO films: 0.9% off on 20 values (mark 1.5%); the changes are 33% off; 12 of 12 go the right way. This met our marks.", "The HSE06 gap, against AlScN, AlBN, AlYN and ZnMgO films: 12% off on 13 values (mark 10%); the changes are 39% off; 7 of 8 go the right way. This missed our marks.", "The dopant's share past which rock salt is lower than wurtzite, against where it first appears in films: 33% off on 4 values (mark 25%). This missed our marks. It's 49% against 35 to 40% in AlScN, 37% against 58% in ZnMgO, and 19% against 30% in AlCrN.", "Other dopants weren't checked, nor the effects of vacancies or strain.", "VASP's r²SCAN+rVV10 differs by 1% on 7 energies (of 339 meV per formula unit on average).", "In undoped crystals, on 33 energies (of 350 meV per formula unit on average), the differences from the RPA are 3% for r²SCAN+rVV10, 5% for r²SCAN, 9% for PBEsol, 6% for LDA and 4% for HSE06.", "A doped cell's stress-free phases are searched twice, the second time harder. So a lower form may remain.", "Another quasi-random arrangement of the dopants changed 36 energies between phases by 5% on average, and 27 meV per formula unit at most."], "doubts": ["Some of these results are doubtful; see the notes after them."], "energy_over_the_wurtzite_phase_meV_per_formula_unit": {"layered hexagonal (held flat)": {"r²SCAN+rVV10": 48.3, "HSE06": 47.2, "methods_agree_on_the_sign": "yes among these, but the wurtzite phase isn't kept in r²SCAN, PBEsol and LDA"}, "rock salt": {"r²SCAN+rVV10": 44.3, "HSE06": 53.3, "methods_agree_on_the_sign": "yes among these, but the wurtzite phase isn't kept in r²SCAN, PBEsol and LDA"}, "zinc blende": {"r²SCAN+rVV10": 130.6, "HSE06": 135.4, "methods_agree_on_the_sign": "yes among these, but the wurtzite phase isn't kept in r²SCAN, PBEsol and LDA"}}, "lowest_of_these": {"r²SCAN+rVV10": "wurtzite", "HSE06": "wurtzite"}, "changes": {"from": "AlN with Sc on 33.3% of the cation sites, stress-free", "the layered hexagonal (held flat) phase's energy over the wurtzite phase's, in meV per formula unit": {"r²SCAN+rVV10": -27.3, "HSE06": -26.9, "methods_agree_on_the_sign": "yes among these, but the wurtzite phase isn't kept in r²SCAN, PBEsol and LDA"}, "the rock salt phase's energy over the wurtzite phase's, in meV per formula unit": {"r²SCAN+rVV10": -57.6, "HSE06": -55.7, "methods_agree_on_the_sign": "yes among these, but the wurtzite phase isn't kept in r²SCAN, PBEsol and LDA"}, "the zinc blende phase's energy over the wurtzite phase's, in meV per formula unit": {"r²SCAN+rVV10": 27.0, "HSE06": 28.5, "methods_agree_on_the_sign": "yes among these, but the wurtzite phase isn't kept in r²SCAN, PBEsol and LDA"}, "the wurtzite phase's gap, in eV": {"r²SCAN+rVV10": -1.72, "HSE06": -1.82, "methods_agree_on_the_sign": "yes among these, but the wurtzite phase isn't kept in r²SCAN, PBEsol and LDA"}, "the wurtzite phase's last filled and first empty levels, in eV": {"HSE06": [0.68, -1.14]}}, "phases": {"wurtzite": {"search": "PET-MAD relaxed 413 starts, of which 261 kept this phase, and r²SCAN+rVV10 refined 3.", "r²SCAN+rVV10": {"a_A": 3.335, "c_A": 4.675, "c_over_a": 1.402, "mean_u": 0.4397, "least_and_most_buckling_of_a_column_A": [-0.37, 0.47], "volume_per_cation_site_A3": 22.52, "by_element": {"Al": {"coordination": 4.0, "bond_A": 1.907, "bader_charge_e": 2.5}, "Sc": {"coordination": 4.2, "bond_A": 2.1, "bader_charge_e": 1.88}, "N": {"coordination": 3.8, "bond_A": 1.953, "bader_charge_e": -2.28}}}, "gap_eV": {"r²SCAN+rVV10": 1.98, "HSE06": 2.76}, "lowest_sites_found": [{"what": "cation vacancy", "bonded_sites": ["N", "N", "N", "vacancy"], "nearest_vacancy_A": 2.0}, {"what": "cation vacancy", "bonded_sites": ["N", "N", "vacancy", "vacancy"], "nearest_vacancy_A": 1.8}, {"what": "anion vacancy", "bonded_sites": ["Al", "Sc", "Sc", "vacancy"], "nearest_vacancy_A": 2.0}, {"what": "anion vacancy", "bonded_sites": ["Al", "Sc", "vacancy", "vacancy"], "nearest_vacancy_A": 1.8}]}, "layered hexagonal (held flat)": {"r²SCAN+rVV10": {"a_A": 3.439, "c_A": 4.275, "c_over_a": 1.243, "mean_u": 0.5, "least_and_most_buckling_of_a_column_A": [0.0, 0.0], "volume_per_cation_site_A3": 21.89, "by_element": {"Al": {"coordination": 4.4, "bond_A": 1.96, "bader_charge_e": 2.5}, "Sc": {"coordination": 4.7, "bond_A": 2.106, "bader_charge_e": 1.87}, "N": {"coordination": 4.4, "bond_A": 2.002, "bader_charge_e": -2.28}}}, "r²SCAN": {"a_A": 3.445, "c_A": 4.282}, "PBEsol": {"a_A": 3.445, "c_A": 4.261}, "LDA": {"a_A": 3.417, "c_A": 4.222}, "gap_eV": {"r²SCAN+rVV10": 1.23, "r²SCAN": 1.31, "PBEsol": 1.04, "LDA": 0.99, "HSE06": 1.97}, "last_filled_and_first_empty_levels'_shifts_from_the_wurtzite_phase_eV": {"HSE06": [0.54, -0.25]}}, "rock salt": {"search": "PET-MAD relaxed 251 starts, of which 251 kept this phase, and r²SCAN+rVV10 refined 7.", "r²SCAN+rVV10": {"a_A": 4.225, "volume_per_cation_site_A3": 18.85, "by_element": {"Al": {"coordination": 5.6, "bond_A": 2.051, "bader_charge_e": 2.52}, "Sc": {"coordination": 5.6, "bond_A": 2.158, "bader_charge_e": 1.88}, "N": {"coordination": 5.5, "bond_A": 2.083, "bader_charge_e": -2.3}}}, "r²SCAN": {"a_A": 4.232}, "PBEsol": {"a_A": 4.222}, "LDA": {"a_A": 4.186}, "gap_eV": {"r²SCAN+rVV10": 1.78, "r²SCAN": 1.85, "PBEsol": 1.38, "LDA": 1.31, "HSE06": 2.48}, "last_filled_and_first_empty_levels'_shifts_from_the_wurtzite_phase_eV": {"HSE06": [0.34, 0.07]}, "lowest_sites_found": [{"what": "cation vacancy", "bonded_sites": ["N", "N", "N", "N", "vacancy", "vacancy"], "nearest_vacancy_A": 2.1}, {"what": "cation vacancy", "bonded_sites": ["N", "N", "N", "N", "vacancy", "vacancy"], "nearest_vacancy_A": 2.1}, {"what": "anion vacancy", "bonded_sites": ["Al", "Al", "Sc", "Sc", "vacancy", "vacancy"], "nearest_vacancy_A": 2.1}, {"what": "anion vacancy", "bonded_sites": ["Al", "Al", "Al", "Sc", "vacancy", "vacancy"], "nearest_vacancy_A": 2.1}]}, "zinc blende": {"search": "PET-MAD relaxed 251 starts, of which 250 kept this phase, and r²SCAN+rVV10 refined 10.", "r²SCAN+rVV10": {"a_A": 4.528, "volume_per_cation_site_A3": 23.21, "by_element": {"Sc": {"coordination": 3.8, "bond_A": 2.08, "bader_charge_e": 1.87}, "Al": {"coordination": 3.9, "bond_A": 1.896, "bader_charge_e": 2.48}, "N": {"coordination": 3.6, "bond_A": 1.937, "bader_charge_e": -2.26}}}, "r²SCAN": {"a_A": 4.536}, "PBEsol": {"a_A": 4.529}, "LDA": {"a_A": 4.491}, "gap_eV": {"r²SCAN+rVV10": 1.69, "r²SCAN": 1.72, "PBEsol": 1.44, "LDA": 1.47, "HSE06": 2.34}, "last_filled_and_first_empty_levels'_shifts_from_the_wurtzite_phase_eV": {"HSE06": [0.15, -0.27]}, "lowest_sites_found": [{"what": "cation vacancy", "bonded_sites": ["N", "N", "N", "vacancy"], "nearest_vacancy_A": 2.0}, {"what": "cation vacancy", "bonded_sites": ["N", "N", "N", "vacancy"], "nearest_vacancy_A": 2.0}, {"what": "anion vacancy", "bonded_sites": ["Al", "Sc", "Sc", "vacancy"], "nearest_vacancy_A": 2.0}, {"what": "anion vacancy", "bonded_sites": ["Al", "Al", "Sc", "vacancy"], "nearest_vacancy_A": 2.0}]}}, "r²SCAN+rVV10_structure_of_the_wurtzite_phase": {"cell_A": [[10.006, 0.0, 0.0], [0.0, 11.553, 0.0], [0.0, 0.0, 9.35]], "fractional_positions": {"Al": "0.9897 0.0111 0.9920; 0.1607 0.2418 0.9996; 0.9969 0.1549 0.2580; 0.9950 0.0067 0.5199; 0.1601 0.2467 0.5035; 0.9895 0.1708 0.7542; 0.1643 0.4078 0.7544; 0.9960 0.6706 0.2602; 0.1693 0.9236 0.1724; 0.9936 0.4912 0.5084; 0.9919 0.6607 0.7392; 0.1261 0.9093 0.7487; 0.5117 0.4057 0.2636; 0.5087 0.2414 0.5062; 0.3408 0.4872 0.0102; 0.5055 0.7150 0.9599; 0.5123 0.9136 0.2542; 0.5163 0.7536 0.5353; 0.8346 0.2398 0.0101; 0.6707 0.1561 0.2578; 0.6715 0.9946 0.5187; 0.8334 0.2463 0.4993; 0.6791 0.1624 0.7471; 0.8317 0.4072 0.7546; 0.6639 0.4904 0.0059; 0.8373 0.9216 0.2549; 0.6802 0.5002 0.5009; 0.8301 0.7514 0.5039; 0.6828 0.6575 0.7559; 0.8263 0.9194 0.7526", "Sc": "0.1587 0.4104 0.2348; 0.9965 0.4948 0.9805; 0.1630 0.7465 0.9757; 0.1623 0.7618 0.4890; 0.5113 0.2525 0.9835; 0.3356 0.1593 0.2148; 0.3414 0.9947 0.4636; 0.3274 0.1606 0.7495; 0.5072 0.4183 0.7281; 0.3434 0.6784 0.2283; 0.3315 0.4933 0.4755; 0.3290 0.6564 0.7340; 0.6538 0.9951 0.9710; 0.8326 0.4093 0.2395; 0.8370 0.7542 0.9925; 0.6660 0.6725 0.2382", "N": "0.0009 0.9988 0.2003; 0.1498 0.2347 0.2027; 0.9977 0.1623 0.4603; 0.1468 0.4063 0.4564; 0.9795 0.0088 0.7211; 0.1508 0.2492 0.7086; 0.9960 0.1719 0.9536; 0.1801 0.4052 0.9657; 0.9956 0.5161 0.2016; 0.1559 0.7606 0.2211; 0.9869 0.6570 0.4691; 0.1669 0.9365 0.5454; 0.9979 0.4912 0.7191; 0.1502 0.7482 0.7247; 0.9955 0.6623 0.9409; 0.1482 0.9252 0.9553; 0.3331 0.9799 0.2446; 0.5190 0.2487 0.2127; 0.3353 0.1748 0.4772; 0.5209 0.4064 0.4710; 0.5123 0.2379 0.7165; 0.3282 0.1718 0.9684; 0.5022 0.4272 0.9514; 0.3494 0.4898 0.2241; 0.5082 0.7765 0.1504; 0.3503 0.6803 0.4747; 0.5254 0.9032 0.4583; 0.3172 0.4842 0.6967; 0.5164 0.7322 0.7436; 0.3367 0.6464 0.9723; 0.6666 0.9977 0.2042; 0.8345 0.2282 0.2116; 0.6700 0.1575 0.4631; 0.8353 0.4105 0.4608; 0.6720 0.0027 0.7187; 0.8332 0.2503 0.7008; 0.6851 0.1632 0.9491; 0.8176 0.3999 0.9645; 0.6561 0.4950 0.2088; 0.8446 0.7602 0.2170; 0.6675 0.6669 0.4670; 0.8404 0.9176 0.4627; 0.6910 0.5030 0.7022; 0.8332 0.7533 0.7123; 0.6739 0.6472 0.9625; 0.8348 0.9271 0.9542"}}, "notes_on_the_results": {"doubts": ["In r²SCAN, the wurtzite phase had 2 of its 24 columns turn over. It ended with a mean buckling of 0.29 Å, 3 columns flat, and its atoms 0.16 Å rms sideways from their sites.", "In PBEsol, the wurtzite phase had 2 of its 24 columns turn over. It ended with a mean buckling of 0.22 Å, 3 columns flat, and its atoms 0.15 Å rms sideways from their sites.", "In LDA, the wurtzite phase had 1 of its 24 columns turn over. It ended with a mean buckling of -0.01 Å, 21 columns flat, and its atoms 0.14 Å rms sideways from their sites."]}, "run_times": ["one phase's search with PET-MAD, and its r²SCAN+rVV10 relaxations in our DFT code, 6 runs (92 atoms): 822 to 3,371 s each on 8 vCPUs (AMD EPYC, Intel Xeon).", "one route's r²SCAN+rVV10 relaxations and elastic bands in our DFT code, with starts and steps from PET-MAD (92 atoms): 338 s on 8 vCPUs (Intel Xeon).", "r²SCAN+rVV10 single points in our DFT code, with a search for lower electronic states and Bader charges (92 atoms): 564 s on 8 vCPUs (Intel Xeon).", "the phases, bands and saddle relaxed again in r²SCAN, in our DFT code, with steps from PET-MAD (92 atoms): 260 s on 8 vCPUs (Intel Xeon).", "r²SCAN single points in our DFT code, with a search for lower electronic states (92 atoms): 333 s on 8 vCPUs (Intel Xeon).", "the phases, bands and saddle relaxed again in PBEsol, in our DFT code, with steps from PET-MAD (92 atoms): 450 s on 8 vCPUs (Intel Xeon).", "PBEsol single points in our DFT code, with a search for lower electronic states (92 atoms): 44 s on 8 vCPUs (Intel Xeon).", "the phases, bands and saddle relaxed again in LDA, in our DFT code, with steps from PET-MAD (92 atoms): 149 s on 8 vCPUs (Intel Xeon).", "LDA single points in our DFT code, with a search for lower electronic states (92 atoms): 99 s on 8 vCPUs (Intel Xeon).", "HSE06 single points in our DFT code, with a search for lower electronic states (92 atoms): 1,212 s on 16 vCPUs (AMD EPYC)."]}